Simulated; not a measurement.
{"material": "Rh₂P on β-Ga₂O₃(100)", "family": "contacts to zinc oxide and gallium oxide", "design": {"semiconductor": "beta-Ga2O3", "face": "(100)", "contact": "Rh2P"}, "name": "Rh₂P on β-Ga₂O₃(100)", "semiconductor": "beta-Ga2O3", "semiconductor_face": "(100)", "contact": "Rh2P", "contact_structure": "relaxed from COD 1539071", "contact_space_group": "Fm-3m", "spin": "none, so any magnetic order is left out", "terminating_element": null, "segregated_element": null, "method": "Periodic cells of alternating semiconductor and contact, each with two interfaces and its own orientation of the contact, which takes the strain. The learned potential PET-MAD chose each cell's endings and arrangement. The DFT code then relaxed all but the semiconductor's middle in r²SCAN (PAW, 480 eV). A barrier joins r²SCAN's Fermi level to the bulk's HSE06 band edges through the electrostatic potential in that middle. It and the interface energy are means of the cell's two interfaces. The interface energy is against the bulk semiconductor and the strained contact, whose strain energy is the learned potential's, at the chemical potentials given, which are in the middle of any range that is left free, and against the pure element for any added atoms. That with no reservoir has each cell at the potentials that favour it least, of those that the two crystals allow. A relaxation has settled once its forces are under 0.12 eV/Å and the next step promises under 0.03 eV, or once they are under 0.35 eV/Å and two steps have gained under 0.03 eV.", "check_against_measurements": {"summary": "This method failed its comparison with measurements on such contacts. Against published electron barriers of 28 contacts on ZnO and β-Ga₂O₃, it was 0.57 eV off (root mean square), and 0.28 eV too low on average. The difference between two contacts was 0.75 eV off, which is worse than the 0.25 eV of predicting none, as it makes barriers vary with the metal far more than measured ones do. Compounds and interface energies are unchecked. That comparison came before the search was made to favour stoichiometric faces, and a rerun of most of its cases was still worse than predicting none. The calculated gaps of ZnO and β-Ga₂O₃ are only 2.50 and 4.19 eV, against a measured 3.35 (as quoted in Allen's thesis, University of Canterbury, 2008) and 4.88 (as quoted by Mock et al., Physical Review B 96, 245205, 2017), so hole barriers are probably too low. So these values are this method's, and aren't known to be a real contact's.", "properties": {}}, "notes": ["every interface is clean and at 0 K; the search lets the outer 3 to 4 Å of each crystal mix, which for a reactive metal can take up most or all of the contact, as that may be only 11 Å thick", "the search is short and can miss the lowest arrangement, and the barriers have no image lowering or band bending", "the k-mesh is shifted to leave out the zone's centre, so states at a band's very edge aren't sampled; a negative barrier means that the Fermi level lies in the band, and its size is rough", "in choosing the cells, any more or less O than a stoichiometric face has was priced at whichever end of the semiconductor's range of chemical potentials favours it least"], "caution": "Some of these results are doubtful; see the notes after them.", "electron_barrier_eV": 0.92, "hole_barrier_eV": 3.27, "hse06_band_gap_eV": 4.19, "interface_energy_J_per_m2": 2.02, "interface_energy_with_no_reservoir_J_per_m2": 2.49, "values_are": "means over the cells", "cells_without_a_result": 0, "barrier_standard_error_eV": 0.16, "barrier_standard_error_is": "from the 0.27 eV by which such a contact's cells usually scatter", "chemical_potentials_against_the_elements_eV": {"Ga": -2.61, "O": -1.74, "Rh": -0.63, "P": -1.27}, "cells": [{"contact_face": "(110)", "contact_strains_percent": [5.5, 4.0], "area_angstrom2": 70.6, "formula": "Ga64O96P21Rh39", "electron_barrier_eV": 0.75, "hole_barrier_eV": 3.43, "interface_energy_J_per_m2": 2.0, "rough_electron_barriers_at_the_semiconductors_upper_and_lower_faces_from_the_field_in_its_middle_eV": [0.49, 1.02], "k_mesh": [6, 2, 1], "largest_force_eV_per_angstrom": 0.072, "relaxation_settled": true, "thickest_mixed_layer_angstrom": 0.0, "contact_atoms": 60, "contact_atoms_over_3.6_angstrom_from_the_semiconductors": 45, "structure_from_the_learned_potential": {"lattice_angstrom": [[0.0, 5.808, 0.0], [-12.153, 0.0, 0.0], [3.497, 1.43, 37.986]], "species": ["Rh", "Rh", "P", "Rh", "Rh", "Rh", "Rh", "P", "P", "Rh", "P", "P", "P", "Rh", "Rh", "Rh", "Rh", "O", "O", "O", "O", "O", "O", "O", "O", "Ga", "Ga", "Ga", "Ga", "Ga", "Ga", "Ga", "Ga", "O", "O", "O", "O", "O", "O", "O", "O", "Ga", "Ga", "Ga", "Ga", "Ga", "Ga", "Ga", "Ga", "O", "O", "O", "O", "O", "O", "O", "O", "O", "O", "O", "O", "O", "O", "O", "O", "Ga", "Ga", "Ga", "Ga", "Ga", "Ga", "Ga", "Ga", "O", "O", "O", "O", "O", "O", "O", "O", "Ga", "Ga", "Ga", "Ga", "Ga", "Ga", "Ga", "Ga", "O", "O", "O", "O", "O", "O", "O", "O", "O", "O", "O", "O", "O", "O", "O", "O", "Ga", "Ga", "Ga", "Ga", "Ga", "Ga", "Ga", "Ga", "O", "O", "O", "O", "O", "O", "O", "O", "Ga", "Ga", "Ga", "Ga", "Ga", "Ga", "Ga", "Ga", "O", "O", "O", "O", "O", "O", "O", "O", "O", "O", "O", "O", "O", "O", "O", "O", "Ga", "Ga", "Ga", "Ga", "Ga", "Ga", "Ga", "Ga", "O", "O", "O", "O", "O", "O", "O", "O", "Ga", "Ga", "Ga", "Ga", "Ga", "Ga", "Ga", "Ga", "O", "O", "O", "O", "O", "O", "O", "O", "Rh", "Rh", "Rh", "Rh", "P", "P", "P", "P", "P", "Rh", "Rh", "Rh", "Rh", "P", "Rh", "Rh", "P", "P", "P", "Rh", "Rh", "Rh", "Rh", "Rh", "Rh", "P", "P", "P", "Rh", "Rh", "Rh", "Rh", "Rh", "Rh", "P", "P", "P", "Rh", "Rh", "Rh", "Rh", "Rh", "Rh"], "cartesian_positions_angstrom": [[-9.121, 4.422, -15.317], [-9.12, 1.445, -15.319], [-3.042, 0.005, -15.323], [-5.092, 4.416, -15.298], [-1.003, 4.421, -15.275], [-5.072, 1.44, -15.286], [-1.019, 1.439, -15.266], [-11.145, 0.028, -15.183], [-7.098, 0.029, -15.195], [-3.048, 2.973, -14.077], [-9.117, 2.933, -13.59], [-5.312, 2.933, -13.57], [-0.778, 2.933, -13.558], [-7.132, 1.488, -13.368], [-7.131, 4.368, -13.365], [-11.105, 4.368, -13.357], [-11.104, 1.49, -13.361], [-7.556, 1.644, -11.075], [-10.67, 1.643, -11.074], [-7.557, 4.226, -11.055], [-10.669, 4.225, -11.053], [-1.544, 1.655, -10.933], [-4.531, 1.656, -10.934], [-1.545, 4.217, -10.908], [-4.532, 4.216, -10.908], [-9.114, 2.933, -10.852], [-3.038, 2.935, -10.737], [-0.08, 2.934, -10.749], [-5.998, 2.935, -10.748], [-10.647, 0.036, -10.088], [-7.578, 0.036, -10.088], [-1.532, 0.038, -10.018], [-4.541, 0.038, -10.019], [-9.112, 0.056, -9.083], [-12.134, 0.056, -9.024], [-6.092, 0.057, -9.024], [-3.037, 0.059, -8.973], [-9.114, 2.907, -8.945], [-12.139, 2.907, -8.862], [-6.09, 2.907, -8.861], [-3.039, 2.908, -8.826], [-10.614, 2.938, -7.841], [-7.615, 2.938, -7.84], [-1.512, 2.934, -7.809], [-4.565, 2.934, -7.807], [-9.114, 5.77, -7.058], [-6.084, 5.756, -7.048], [-12.146, 5.756, -7.048], [-3.038, 5.745, -7.032], [-10.614, 4.557, -7.011], [-7.614, 4.557, -7.01], [-4.572, 4.553, -6.972], [-1.503, 4.552, -6.974], [-10.613, 1.347, -6.903], [-7.615, 1.347, -6.902], [-1.502, 1.338, -6.878], [-4.574, 1.337, -6.877], [-3.038, 0.155, -5.058], [0.016, 0.154, -5.064], [-9.114, 0.155, -5.064], [-6.092, 0.154, -5.064], [-3.038, 2.77, -4.931], [0.0, 2.77, -4.931], [-9.115, 2.77, -4.931], [-6.076, 2.77, -4.931], [-1.519, 1.561, -4.864], [-10.634, 1.561, -4.864], [-7.596, 1.561, -4.864], [-4.557, 1.561, -4.864], [-3.038, 4.38, -4.054], [0.0, 4.38, -4.054], [-9.115, 4.38, -4.054], [-6.076, 4.38, -4.054], [-1.519, 4.423, -3.02], [-10.634, 4.423, -3.02], [-7.596, 4.423, -3.02], [-4.557, 4.423, -3.02], [-1.519, 1.426, -2.931], [-10.634, 1.426, -2.931], [-7.596, 1.426, -2.931], [-4.557, 1.426, -2.931], [0.0, 1.469, -1.897], [-9.115, 1.469, -1.897], [-6.076, 1.469, -1.897], [-3.038, 1.469, -1.897], [-1.519, 4.288, -1.087], [-10.634, 4.288, -1.087], [-7.596, 4.288, -1.087], [-4.557, 4.288, -1.087], [0.0, 3.079, -1.02], [-9.115, 3.079, -1.02], [-6.076, 3.079, -1.02], [-3.038, 3.079, -1.02], [0.0, 5.69, -0.913], [-9.115, 5.69, -0.913], [-6.076, 5.69, -0.913], [-3.038, 5.69, -0.913], [-1.519, 4.504, 0.913], [-10.634, 4.504, 0.913], [-7.596, 4.504, 0.913], [-4.557, 4.504, 0.913], [-1.519, 1.308, 1.02], [-10.634, 1.308, 1.02], [-7.596, 1.308, 1.02], [-4.557, 1.308, 1.02], [0.0, 0.099, 1.087], [-9.115, 0.099, 1.087], [-6.076, 0.099, 1.087], [-3.038, 0.099, 1.087], [-1.519, 2.918, 1.897], [-10.634, 2.918, 1.897], [-7.596, 2.918, 1.897], [-4.557, 2.918, 1.897], [0.0, 2.961, 2.931], [-9.115, 2.961, 2.931], [-6.076, 2.961, 2.931], [-3.038, 2.961, 2.931], [0.0, 5.772, 3.02], [-9.115, 5.772, 3.02], [-6.076, 5.772, 3.02], [-3.038, 5.772, 3.02], [-10.634, 0.006, 4.054], [-7.596, 0.006, 4.054], [-4.557, 0.006, 4.054], [-1.519, 0.006, 4.054], [0.0, 2.826, 4.864], [-9.115, 2.826, 4.864], [-6.076, 2.826, 4.864], [-3.038, 2.826, 4.864], [-10.634, 1.616, 4.931], [-7.596, 1.616, 4.931], [-4.557, 1.616, 4.931], [-1.519, 1.616, 4.931], [-10.646, 4.232, 5.067], [-7.595, 4.232, 5.068], [-4.546, 4.232, 5.068], [-1.52, 4.232, 5.069], [-9.129, 3.048, 6.885], [-6.063, 3.046, 6.888], [-0.012, 3.041, 6.903], [-3.027, 3.04, 6.905], [-9.128, 5.631, 6.985], [-6.066, 5.632, 6.99], [-0.012, 5.625, 7.016], [-3.031, 5.626, 7.018], [-10.636, 4.43, 7.053], [-7.597, 4.439, 7.052], [-1.522, 4.423, 7.054], [-4.56, 4.43, 7.055], [-9.124, 1.447, 7.801], [-0.007, 1.444, 7.82], [-6.065, 1.447, 7.808], [-3.035, 1.444, 7.825], [-7.597, 1.477, 8.82], [-10.644, 1.476, 8.861], [-1.519, 1.475, 8.898], [-4.548, 1.476, 8.871], [-7.6, 4.324, 9.016], [-10.638, 4.324, 9.047], [-4.556, 4.325, 9.049], [-1.52, 4.324, 9.074], [-12.141, 4.347, 10.082], [-6.094, 4.344, 10.072], [-3.051, 4.347, 10.084], [-9.103, 4.344, 10.075], [-7.598, 1.448, 10.706], [-10.563, 1.449, 10.744], [-1.521, 1.448, 10.779], [-4.631, 1.449, 10.759], [-6.105, 0.181, 10.958], [-9.091, 0.182, 10.961], [-6.108, 2.709, 10.982], [-9.094, 2.709, 10.986], [-12.134, 0.175, 11.036], [-3.054, 0.174, 11.038], [-12.137, 2.717, 11.054], [-3.055, 2.719, 11.057], [-3.424, 2.89, 13.372], [-3.421, 0.017, 13.371], [-11.896, 5.824, 13.366], [-11.896, 2.888, 13.368], [-5.134, 4.359, 13.574], [-10.177, 4.358, 13.571], [-1.579, 4.358, 13.647], [-11.707, 1.452, 15.233], [-3.593, 1.453, 15.238], [-5.602, 2.869, 15.222], [-5.602, 0.038, 15.223], [-9.7, 2.868, 15.215], [-9.702, 0.039, 15.214], [-7.653, 1.455, 15.265], [-1.571, 2.875, 15.399], [-1.571, 0.031, 15.4], [-5.639, 4.357, 17.105], [-9.668, 4.357, 17.105], [-1.569, 4.356, 17.202], [-3.622, 2.909, 17.148], [-7.656, 2.92, 17.078], [-11.672, 2.906, 17.146], [-11.672, 5.802, 17.147], [-3.62, 5.802, 17.149], [-7.658, 5.793, 17.076], [-7.659, 1.452, 18.984], [-11.662, 1.45, 19.004], [-3.63, 1.454, 18.991], [-5.66, 5.821, 18.97], [-9.651, 5.818, 18.986], [-1.566, 5.828, 19.006], [-1.566, 2.878, 19.004], [-5.658, 2.893, 18.976], [-9.65, 2.89, 18.985], [-9.633, 4.353, 20.836], [-1.612, 4.352, 20.83], [-5.638, 4.362, 20.815], [-7.652, 2.898, 20.868], [-11.688, 2.92, 20.866], [-3.612, 2.901, 20.846], [-3.62, 5.81, 20.841], [-7.647, 5.811, 20.864], [-11.687, 5.773, 20.867]]}, "structure_relaxed_in_r2scan": {"lattice_angstrom": [[0.0, 5.808, 0.0], [-12.153, 0.0, 0.0], [3.477, 1.416, 37.951]], "species": ["Rh", "Rh", "P", "Rh", "Rh", "Rh", "Rh", "P", "P", "Rh", "P", "P", "P", "Rh", "Rh", "Rh", "Rh", "O", "O", "O", "O", "O", "O", "O", "O", "Ga", "Ga", "Ga", "Ga", "Ga", "Ga", "Ga", "Ga", "O", "O", "O", "O", "O", "O", "O", "O", "Ga", "Ga", "Ga", "Ga", "Ga", "Ga", "Ga", "Ga", "O", "O", "O", "O", "O", "O", "O", "O", "O", "O", "O", "O", "O", "O", "O", "O", "Ga", "Ga", "Ga", "Ga", "Ga", "Ga", "Ga", "Ga", "O", "O", "O", "O", "O", "O", "O", "O", "Ga", "Ga", "Ga", "Ga", "Ga", "Ga", "Ga", "Ga", "O", "O", "O", "O", "O", "O", "O", "O", "O", "O", "O", "O", "O", "O", "O", "O", "Ga", "Ga", "Ga", "Ga", "Ga", "Ga", "Ga", "Ga", "O", "O", "O", "O", "O", "O", "O", "O", "Ga", "Ga", "Ga", "Ga", "Ga", "Ga", "Ga", "Ga", "O", "O", "O", "O", "O", "O", "O", "O", "O", "O", "O", "O", "O", "O", "O", "O", "Ga", "Ga", "Ga", "Ga", "Ga", "Ga", "Ga", "Ga", "O", "O", "O", "O", "O", "O", "O", "O", "Ga", "Ga", "Ga", "Ga", "Ga", "Ga", "Ga", "Ga", "O", "O", "O", "O", "O", "O", "O", "O", "Rh", "Rh", "Rh", "Rh", "P", "P", "P", "P", "P", "Rh", "Rh", "Rh", "Rh", "P", "Rh", "Rh", "P", "P", "P", "Rh", "Rh", "Rh", "Rh", "Rh", "Rh", "P", "P", "P", "Rh", "Rh", "Rh", "Rh", "Rh", "Rh", "P", "P", "P", "Rh", "Rh", "Rh", "Rh", "Rh", "Rh"], "cartesian_positions_angstrom": [[-9.108, 4.43, -15.335], [-9.108, 1.462, -15.336], [-3.045, 0.038, -15.352], [-5.015, 4.431, -15.265], [-1.079, 4.43, -15.24], [-5.016, 1.454, -15.266], [-1.078, 1.454, -15.241], [-11.169, 0.037, -15.238], [-7.075, 0.037, -15.256], [-3.048, 2.94, -13.808], [-9.111, 2.944, -13.616], [-5.391, 2.941, -13.599], [-0.692, 2.942, -13.582], [-7.136, 1.457, -13.416], [-7.137, 4.422, -13.415], [-11.086, 4.418, -13.415], [-11.086, 1.46, -13.416], [-7.574, 1.657, -10.996], [-10.656, 1.657, -10.991], [-7.574, 4.217, -10.977], [-10.656, 4.216, -10.972], [-1.512, 1.656, -10.913], [-4.566, 1.656, -10.916], [-1.512, 4.216, -10.89], [-4.565, 4.216, -10.893], [-9.116, 2.936, -10.793], [-3.039, 2.934, -10.879], [-0.052, 2.935, -10.716], [-6.025, 2.935, -10.718], [-10.646, 0.038, -10.05], [-7.583, 0.038, -10.052], [-1.527, 0.038, -10.027], [-4.55, 0.037, -10.029], [-9.114, 0.053, -9.019], [-12.144, 0.053, -8.983], [-6.087, 0.053, -8.985], [-3.039, 0.054, -8.968], [-9.114, 2.914, -8.873], [-12.14, 2.911, -8.821], [-6.09, 2.911, -8.823], [-3.039, 2.911, -8.878], [-10.622, 2.944, -7.811], [-7.608, 2.944, -7.811], [-1.539, 2.937, -7.838], [-4.539, 2.937, -7.839], [-9.115, 5.764, -7.051], [-6.072, 5.75, -7.047], [-12.158, 5.75, -7.047], [-3.039, 5.748, -7.044], [-10.623, 4.556, -6.95], [-7.606, 4.556, -6.95], [-4.56, 4.542, -6.945], [-1.518, 4.542, -6.945], [-10.621, 1.343, -6.864], [-7.608, 1.343, -6.864], [-1.516, 1.342, -6.861], [-4.562, 1.342, -6.861], [-3.038, 0.163, -5.029], [0.004, 0.163, -5.034], [-9.115, 0.165, -5.028], [-6.08, 0.163, -5.033], [-3.038, 2.77, -4.931], [0.0, 2.77, -4.931], [-9.115, 2.77, -4.931], [-6.076, 2.77, -4.931], [-1.519, 1.561, -4.864], [-10.634, 1.561, -4.864], [-7.596, 1.561, -4.864], [-4.557, 1.561, -4.864], [-3.038, 4.38, -4.054], [0.0, 4.38, -4.054], [-9.115, 4.38, -4.054], [-6.076, 4.38, -4.054], [-1.519, 4.423, -3.02], [-10.634, 4.423, -3.02], [-7.596, 4.423, -3.02], [-4.557, 4.423, -3.02], [-1.519, 1.426, -2.931], [-10.634, 1.426, -2.931], [-7.596, 1.426, -2.931], [-4.557, 1.426, -2.931], [0.0, 1.469, -1.897], [-9.115, 1.469, -1.897], [-6.076, 1.469, -1.897], [-3.038, 1.469, -1.897], [-1.519, 4.288, -1.087], [-10.634, 4.288, -1.087], [-7.596, 4.288, -1.087], [-4.557, 4.288, -1.087], [0.0, 3.079, -1.02], [-9.115, 3.079, -1.02], [-6.076, 3.079, -1.02], [-3.038, 3.079, -1.02], [0.0, 5.69, -0.913], [-9.115, 5.69, -0.913], [-6.076, 5.69, -0.913], [-3.038, 5.69, -0.913], [-1.519, 4.504, 0.913], [-10.634, 4.504, 0.913], [-7.596, 4.504, 0.913], [-4.557, 4.504, 0.913], [-1.519, 1.308, 1.02], [-10.634, 1.308, 1.02], [-7.596, 1.308, 1.02], [-4.557, 1.308, 1.02], [0.0, 0.099, 1.087], [-9.115, 0.099, 1.087], [-6.076, 0.099, 1.087], [-3.038, 0.099, 1.087], [-1.519, 2.918, 1.897], [-10.634, 2.918, 1.897], [-7.596, 2.918, 1.897], [-4.557, 2.918, 1.897], [0.0, 2.961, 2.931], [-9.115, 2.961, 2.931], [-6.076, 2.961, 2.931], [-3.038, 2.961, 2.931], [0.0, 5.772, 3.02], [-9.115, 5.772, 3.02], [-6.076, 5.772, 3.02], [-3.038, 5.772, 3.02], [-10.634, 0.006, 4.054], [-7.596, 0.006, 4.054], [-4.557, 0.006, 4.054], [-1.519, 0.006, 4.054], [0.0, 2.826, 4.864], [-9.115, 2.826, 4.864], [-6.076, 2.826, 4.864], [-3.038, 2.826, 4.864], [-10.634, 1.616, 4.931], [-7.596, 1.616, 4.931], [-4.557, 1.616, 4.931], [-1.519, 1.616, 4.931], [-10.64, 4.223, 5.037], [-7.592, 4.224, 5.041], [-4.55, 4.224, 5.04], [-1.52, 4.224, 5.041], [-9.121, 3.046, 6.861], [-6.065, 3.044, 6.866], [-0.003, 3.041, 6.87], [-3.034, 3.04, 6.875], [-9.118, 5.634, 6.944], [-6.066, 5.636, 6.954], [-0.001, 5.633, 6.962], [-3.035, 5.635, 6.969], [-10.63, 4.432, 7.052], [-7.592, 4.438, 7.058], [-1.519, 4.432, 7.049], [-4.556, 4.432, 7.056], [-9.122, 1.441, 7.797], [-0.001, 1.44, 7.813], [-6.057, 1.442, 7.813], [-3.038, 1.442, 7.828], [-7.595, 1.474, 8.796], [-10.636, 1.472, 8.836], [-1.514, 1.472, 8.854], [-4.549, 1.472, 8.861], [-7.594, 4.33, 9.002], [-10.624, 4.329, 9.008], [-4.558, 4.329, 9.014], [-1.514, 4.328, 9.009], [-12.141, 4.345, 10.045], [-6.082, 4.343, 10.073], [-3.038, 4.345, 10.05], [-9.104, 4.343, 10.075], [-7.594, 1.447, 10.691], [-10.585, 1.447, 10.748], [-1.512, 1.447, 10.755], [-4.596, 1.447, 10.789], [-6.1, 0.187, 10.922], [-9.094, 0.188, 10.922], [-6.1, 2.701, 10.944], [-9.094, 2.7, 10.944], [-12.137, 0.176, 10.955], [-3.031, 0.175, 10.96], [-12.137, 2.717, 10.975], [-3.031, 2.718, 10.982], [-3.469, 2.86, 13.43], [-3.471, 0.046, 13.431], [-11.894, 5.852, 13.432], [-11.895, 2.861, 13.432], [-5.144, 4.357, 13.606], [-10.203, 4.357, 13.597], [-1.599, 4.36, 13.682], [-11.711, 1.454, 15.297], [-3.63, 1.455, 15.311], [-5.655, 2.872, 15.227], [-5.656, 0.037, 15.226], [-9.673, 2.87, 15.211], [-9.672, 0.038, 15.21], [-7.659, 1.455, 15.343], [-1.599, 2.88, 15.416], [-1.599, 0.036, 15.415], [-5.657, 4.359, 17.144], [-9.676, 4.359, 17.116], [-1.59, 4.361, 17.2], [-3.665, 2.926, 17.16], [-7.666, 2.939, 17.101], [-11.672, 2.925, 17.132], [-11.673, 5.791, 17.132], [-3.664, 5.792, 17.159], [-7.666, 5.779, 17.101], [-7.684, 1.455, 18.998], [-11.674, 1.454, 18.972], [-3.641, 1.455, 18.992], [-5.68, 5.825, 19.004], [-9.669, 5.82, 18.974], [-1.576, 5.834, 18.966], [-1.576, 2.885, 18.964], [-5.68, 2.894, 19.004], [-9.669, 2.897, 18.974], [-9.672, 4.358, 20.818], [-1.602, 4.358, 20.798], [-5.659, 4.36, 20.808], [-7.703, 2.913, 20.866], [-11.71, 2.938, 20.813], [-3.589, 2.916, 20.826], [-3.589, 5.8, 20.826], [-7.702, 5.802, 20.866], [-11.71, 5.778, 20.813]]}}, {"contact_face": "(100)", "contact_strains_percent": [-1.3, -5.7], "area_angstrom2": 70.6, "formula": "Ga64O96P25Rh40", "electron_barrier_eV": 0.99, "hole_barrier_eV": 3.2, "interface_energy_J_per_m2": 1.95, "k_mesh": [4, 4, 1], "largest_force_eV_per_angstrom": 0.052, "relaxation_settled": true, "thickest_mixed_layer_angstrom": 0.0, "contact_atoms": 65, "contact_atoms_over_3.6_angstrom_from_the_semiconductors": 65, "structure_from_the_learned_potential": {"lattice_angstrom": [[6.077, 5.808, 0.0], [-6.077, 5.808, 0.0], [2.138, -2.748, 41.419]], "species": ["P", "P", "P", "P", "P", "Rh", "Rh", "Rh", "Rh", "Rh", "Rh", "Rh", "Rh", "Rh", "Rh", "P", "P", "P", "P", "P", "O", "O", "O", "O", "O", "O", "O", "O", "Ga", "Ga", "Ga", "Ga", "Ga", "Ga", "Ga", "Ga", "O", "O", "O", "O", "O", "O", "O", "O", "Ga", "Ga", "Ga", "Ga", "Ga", "Ga", "Ga", "Ga", "O", "O", "O", "O", "O", "O", "O", "O", "O", "O", "O", "O", "O", "O", "O", "O", "Ga", "Ga", "Ga", "Ga", "Ga", "Ga", "Ga", "Ga", "O", "O", "O", "O", "O", "O", "O", "O", "Ga", "Ga", "Ga", "Ga", "Ga", "Ga", "Ga", "Ga", "O", "O", "O", "O", "O", "O", "O", "O", "O", "O", "O", "O", "O", "O", "O", "O", "Ga", "Ga", "Ga", "Ga", "Ga", "Ga", "Ga", "Ga", "O", "O", "O", "O", "O", "O", "O", "O", "Ga", "Ga", "Ga", "Ga", "Ga", "Ga", "Ga", "Ga", "O", "O", "O", "O", "O", "O", "O", "O", "O", "O", "O", "O", "O", "O", "O", "O", "Ga", "Ga", "Ga", "Ga", "Ga", "Ga", "Ga", "Ga", "O", "O", "O", "O", "O", "O", "O", "O", "Ga", "Ga", "Ga", "Ga", "Ga", "Ga", "Ga", "Ga", "O", "O", "O", "O", "O", "O", "O", "O", "P", "P", "P", "P", "P", "Rh", "Rh", "Rh", "Rh", "Rh", "Rh", "Rh", "Rh", "Rh", "Rh", "P", "P", "P", "P", "P", "Rh", "Rh", "Rh", "Rh", "Rh", "Rh", "Rh", "Rh", "Rh", "Rh", "P", "P", "P", "P", "P", "Rh", "Rh", "Rh", "Rh", "Rh", "Rh", "Rh", "Rh", "Rh", "Rh"], "cartesian_positions_angstrom": [[-3.313, 3.358, -17.904], [0.334, 2.197, -17.904], [1.549, 5.681, -17.904], [-2.098, 6.844, -17.904], [-0.882, 10.327, -17.904], [-1.489, 2.778, -16.522], [-0.273, 6.263, -16.522], [0.942, 9.748, -16.521], [3.373, 5.1, -16.52], [-3.918, 7.425, -16.52], [-2.704, 5.1, -16.476], [-0.273, 0.454, -16.476], [2.157, 7.423, -16.476], [0.943, 3.939, -16.474], [-1.488, 8.585, -16.474], [-0.88, 4.52, -15.199], [3.982, 6.843, -15.198], [-4.526, 5.682, -15.197], [0.336, 8.004, -15.197], [2.768, 3.359, -15.192], [1.52, 1.694, -10.989], [-1.518, 7.502, -10.985], [-1.518, 1.694, -10.982], [1.521, 7.502, -10.977], [-1.522, 10.012, -10.97], [1.517, 10.013, -10.96], [1.516, 4.204, -10.955], [-1.52, 4.205, -10.957], [3.037, 2.946, -10.7], [-0.002, 8.755, -10.7], [-0.001, 2.945, -10.694], [-3.039, 2.947, -10.694], [-4.557, 5.86, -10.091], [4.558, 5.856, -10.092], [-1.519, 5.86, -10.088], [1.52, 5.859, -10.086], [-3.039, 5.872, -9.029], [-0.0, 0.063, -9.03], [3.041, 5.871, -9.028], [-0.0, 5.871, -9.027], [3.039, 2.917, -8.808], [0.0, 8.727, -8.808], [-0.0, 2.915, -8.805], [-3.038, 2.917, -8.805], [1.52, 2.952, -7.786], [-1.519, 8.76, -7.787], [1.519, 8.76, -7.786], [-1.519, 2.952, -7.784], [-3.039, 5.768, -7.068], [-0.0, 11.575, -7.069], [3.038, 5.767, -7.068], [-0.0, 5.768, -7.068], [1.519, 4.569, -6.947], [-4.557, 4.569, -6.947], [4.558, 4.569, -6.946], [-1.519, 4.57, -6.946], [1.519, 7.155, -6.864], [-4.557, 7.155, -6.864], [4.558, 7.154, -6.864], [-1.52, 7.155, -6.864], [-3.038, 5.969, -5.043], [0.001, 0.161, -5.043], [0.001, 5.969, -5.042], [3.038, 5.969, -5.043], [-3.038, 8.578, -4.931], [0.0, 2.77, -4.931], [0.0, 8.578, -4.931], [3.038, 8.578, -4.931], [-1.519, 7.369, -4.864], [1.519, 1.561, -4.864], [1.519, 7.369, -4.864], [-1.519, 1.561, -4.864], [-3.038, 4.38, -4.054], [0.0, 10.188, -4.054], [0.0, 4.38, -4.054], [3.038, 4.38, -4.054], [-1.519, 4.423, -3.02], [-4.557, 4.423, -3.02], [1.519, 4.423, -3.02], [4.557, 4.423, -3.02], [-1.519, 7.234, -2.931], [-4.557, 7.234, -2.931], [1.519, 7.234, -2.931], [4.557, 7.234, -2.931], [0.0, 7.276, -1.897], [-3.038, 7.276, -1.897], [3.038, 7.276, -1.897], [0.0, 1.469, -1.897], [-1.519, 4.288, -1.087], [1.519, 10.096, -1.087], [1.519, 4.288, -1.087], [-1.519, 10.096, -1.087], [0.0, 3.079, -1.02], [-3.038, 3.079, -1.02], [3.038, 3.079, -1.02], [0.0, 8.886, -1.02], [0.0, 5.69, -0.913], [-3.038, 5.69, -0.913], [3.038, 5.69, -0.913], [0.0, 11.498, -0.913], [-1.519, 4.504, 0.913], [-4.557, 4.504, 0.913], [1.519, 4.504, 0.913], [4.557, 4.504, 0.913], [-1.519, 7.116, 1.02], [-4.557, 7.116, 1.02], [1.519, 7.116, 1.02], [4.557, 7.116, 1.02], [0.0, 5.907, 1.087], [-3.038, 5.907, 1.087], [3.038, 5.907, 1.087], [0.0, 0.099, 1.087], [-1.519, 2.918, 1.897], [1.519, 8.726, 1.897], [1.519, 2.918, 1.897], [-1.519, 8.726, 1.897], [0.0, 2.961, 2.931], [-3.038, 2.961, 2.931], [3.038, 2.961, 2.931], [0.0, 8.769, 2.931], [0.0, 5.772, 3.02], [-3.038, 5.772, 3.02], [3.038, 5.772, 3.02], [0.0, 11.58, 3.02], [1.519, 5.814, 4.054], [-1.519, 5.814, 4.054], [4.557, 5.814, 4.054], [-4.557, 5.814, 4.054], [0.0, 2.826, 4.864], [3.038, 8.634, 4.864], [-3.038, 8.634, 4.864], [0.0, 8.634, 4.864], [1.519, 1.616, 4.931], [-1.519, 1.616, 4.931], [-1.519, 7.424, 4.931], [1.519, 7.424, 4.931], [1.519, 4.226, 5.045], [-1.519, 4.226, 5.045], [-1.519, 10.034, 5.045], [1.519, 10.034, 5.044], [0.001, 8.848, 6.866], [0.0, 3.04, 6.865], [3.039, 3.04, 6.865], [-3.038, 3.04, 6.865], [-0.0, 11.433, 6.948], [3.038, 5.624, 6.949], [-3.039, 5.626, 6.949], [-0.001, 5.625, 6.95], [-1.521, 4.428, 7.068], [1.518, 4.427, 7.068], [-4.558, 4.428, 7.068], [4.557, 4.427, 7.069], [3.041, 7.243, 7.784], [0.004, 1.435, 7.786], [0.002, 7.243, 7.786], [-3.036, 7.244, 7.787], [1.522, 7.277, 8.806], [4.56, 7.275, 8.806], [-1.517, 7.277, 8.808], [-4.555, 7.275, 8.809], [-1.521, 4.324, 9.029], [1.52, 4.323, 9.029], [1.518, 10.132, 9.03], [-1.519, 10.132, 9.031], [-0.001, 4.337, 10.087], [-3.039, 4.339, 10.09], [-0.0, 10.147, 10.093], [3.038, 4.334, 10.092], [1.52, 7.25, 10.694], [4.558, 7.248, 10.695], [-1.519, 7.25, 10.7], [-4.557, 7.248, 10.702], [0.004, 5.991, 10.957], [3.04, 5.99, 10.961], [0.003, 0.181, 10.972], [-3.034, 5.99, 10.968], [3.037, 8.502, 10.982], [-0.003, 2.694, 10.981], [-0.002, 8.502, 10.984], [-3.042, 8.502, 10.991], [-1.178, 6.419, 15.18], [1.255, 1.773, 15.178], [0.039, 9.906, 15.181], [2.469, 5.258, 15.183], [-2.392, 2.935, 15.186], [-3.0, 7.0, 16.458], [0.645, 5.838, 16.459], [-0.568, 2.353, 16.459], [4.293, 4.677, 16.459], [1.86, 9.323, 16.46], [-0.569, 8.162, 16.504], [-5.43, 5.839, 16.505], [-1.784, 4.678, 16.506], [1.862, 3.515, 16.505], [3.077, 7.0, 16.507], [-2.392, 8.742, 17.885], [-3.607, 5.258, 17.886], [0.039, 4.096, 17.886], [1.253, 7.581, 17.886], [4.9, 6.42, 17.886], [-0.569, 8.16, 19.291], [-1.784, 4.675, 19.292], [3.077, 6.998, 19.291], [1.862, 3.514, 19.291], [-5.43, 5.837, 19.292], [-0.569, 2.352, 19.312], [4.293, 4.675, 19.311], [-2.999, 6.998, 19.312], [1.862, 9.322, 19.312], [0.647, 5.837, 19.311], [1.254, 1.772, 20.701], [0.039, 9.903, 20.701], [-1.176, 6.418, 20.701], [-2.392, 2.933, 20.701], [2.47, 5.256, 20.7], [-2.999, 6.999, 22.09], [1.863, 9.322, 22.091], [0.647, 5.837, 22.09], [-0.568, 2.352, 22.091], [4.293, 4.675, 22.09], [3.078, 6.998, 22.112], [1.863, 3.513, 22.111], [-5.429, 5.836, 22.112], [-0.568, 8.159, 22.111], [-1.783, 4.675, 22.112]]}, "structure_relaxed_in_r2scan": {"lattice_angstrom": [[6.077, 5.808, 0.0], [-6.077, 5.808, 0.0], [2.135, -2.745, 41.411]], "species": ["P", "P", "P", "P", "P", "Rh", "Rh", "Rh", "Rh", "Rh", "Rh", "Rh", "Rh", "Rh", "Rh", "P", "P", "P", "P", "P", "O", "O", "O", "O", "O", "O", "O", "O", "Ga", "Ga", "Ga", "Ga", "Ga", "Ga", "Ga", "Ga", "O", "O", "O", "O", "O", "O", "O", "O", "Ga", "Ga", "Ga", "Ga", "Ga", "Ga", "Ga", "Ga", "O", "O", "O", "O", "O", "O", "O", "O", "O", "O", "O", "O", "O", "O", "O", "O", "Ga", "Ga", "Ga", "Ga", "Ga", "Ga", "Ga", "Ga", "O", "O", "O", "O", "O", "O", "O", "O", "Ga", "Ga", "Ga", "Ga", "Ga", "Ga", "Ga", "Ga", "O", "O", "O", "O", "O", "O", "O", "O", "O", "O", "O", "O", "O", "O", "O", "O", "Ga", "Ga", "Ga", "Ga", "Ga", "Ga", "Ga", "Ga", "O", "O", "O", "O", "O", "O", "O", "O", "Ga", "Ga", "Ga", "Ga", "Ga", "Ga", "Ga", "Ga", "O", "O", "O", "O", "O", "O", "O", "O", "O", "O", "O", "O", "O", "O", "O", "O", "Ga", "Ga", "Ga", "Ga", "Ga", "Ga", "Ga", "Ga", "O", "O", "O", "O", "O", "O", "O", "O", "Ga", "Ga", "Ga", "Ga", "Ga", "Ga", "Ga", "Ga", "O", "O", "O", "O", "O", "O", "O", "O", "P", "P", "P", "P", "P", "Rh", "Rh", "Rh", "Rh", "Rh", "Rh", "Rh", "Rh", "Rh", "Rh", "P", "P", "P", "P", "P", "Rh", "Rh", "Rh", "Rh", "Rh", "Rh", "Rh", "Rh", "Rh", "Rh", "P", "P", "P", "P", "P", "Rh", "Rh", "Rh", "Rh", "Rh", "Rh", "Rh", "Rh", "Rh", "Rh"], "cartesian_positions_angstrom": [[-3.31, 3.355, -17.895], [0.336, 2.194, -17.895], [1.552, 5.678, -17.894], [-2.094, 6.84, -17.895], [-0.88, 10.324, -17.895], [-1.487, 2.774, -16.489], [-0.271, 6.259, -16.489], [0.944, 9.744, -16.489], [3.374, 5.097, -16.488], [-3.917, 7.421, -16.489], [-2.702, 5.097, -16.442], [-0.272, 0.451, -16.442], [2.159, 7.42, -16.442], [0.944, 3.935, -16.44], [-1.486, 8.582, -16.441], [-0.878, 4.517, -15.178], [3.982, 6.839, -15.179], [-4.525, 5.678, -15.18], [0.336, 8.001, -15.176], [2.768, 3.354, -15.174], [1.518, 1.69, -10.974], [-1.519, 7.498, -10.973], [-1.52, 1.691, -10.97], [1.52, 7.498, -10.968], [-1.52, 10.008, -10.952], [1.519, 10.007, -10.95], [1.517, 4.2, -10.948], [-1.52, 4.199, -10.947], [3.038, 2.942, -10.71], [-0.0, 8.749, -10.708], [-0.001, 2.941, -10.705], [-3.039, 2.941, -10.704], [-4.558, 5.854, -10.089], [4.558, 5.853, -10.088], [-1.52, 5.854, -10.087], [1.519, 5.854, -10.086], [-3.039, 5.865, -9.022], [0.0, 0.056, -9.023], [3.039, 5.863, -9.022], [-0.001, 5.864, -9.022], [3.038, 2.916, -8.812], [-0.001, 8.724, -8.811], [0.001, 2.915, -8.809], [-3.038, 2.914, -8.809], [1.52, 2.95, -7.793], [-1.519, 8.758, -7.794], [1.518, 8.756, -7.794], [-1.519, 2.948, -7.792], [-3.037, 5.765, -7.065], [0.001, 11.573, -7.066], [3.038, 5.764, -7.065], [-0.0, 5.765, -7.065], [1.519, 4.567, -6.95], [-4.557, 4.566, -6.953], [4.558, 4.567, -6.951], [-1.519, 4.565, -6.951], [1.519, 7.15, -6.864], [-4.556, 7.151, -6.864], [4.558, 7.15, -6.864], [-1.519, 7.152, -6.864], [-3.039, 5.973, -5.038], [-0.0, 0.164, -5.039], [0.001, 5.972, -5.039], [3.038, 5.972, -5.04], [-3.038, 8.578, -4.931], [0.0, 2.77, -4.931], [0.0, 8.578, -4.931], [3.038, 8.578, -4.931], [-1.519, 7.369, -4.864], [1.519, 1.561, -4.864], [1.519, 7.369, -4.864], [-1.519, 1.561, -4.864], [-3.038, 4.38, -4.054], [0.0, 10.188, -4.054], [0.0, 4.38, -4.054], [3.038, 4.38, -4.054], [-1.519, 4.423, -3.02], [-4.557, 4.423, -3.02], [1.519, 4.423, -3.02], [4.557, 4.423, -3.02], [-1.519, 7.234, -2.931], [-4.557, 7.234, -2.931], [1.519, 7.234, -2.931], [4.557, 7.234, -2.931], [0.0, 7.276, -1.897], [-3.038, 7.276, -1.897], [3.038, 7.276, -1.897], [0.0, 1.469, -1.897], [-1.519, 4.288, -1.087], [1.519, 10.096, -1.087], [1.519, 4.288, -1.087], [-1.519, 10.096, -1.087], [0.0, 3.079, -1.02], [-3.038, 3.079, -1.02], [3.038, 3.079, -1.02], [0.0, 8.886, -1.02], [0.0, 5.69, -0.913], [-3.038, 5.69, -0.913], [3.038, 5.69, -0.913], [0.0, 11.498, -0.913], [-1.519, 4.504, 0.913], [-4.557, 4.504, 0.913], [1.519, 4.504, 0.913], [4.557, 4.504, 0.913], [-1.519, 7.116, 1.02], [-4.557, 7.116, 1.02], [1.519, 7.116, 1.02], [4.557, 7.116, 1.02], [0.0, 5.907, 1.087], [-3.038, 5.907, 1.087], [3.038, 5.907, 1.087], [0.0, 0.099, 1.087], [-1.519, 2.918, 1.897], [1.519, 8.726, 1.897], [1.519, 2.918, 1.897], [-1.519, 8.726, 1.897], [0.0, 2.961, 2.931], [-3.038, 2.961, 2.931], [3.038, 2.961, 2.931], [0.0, 8.769, 2.931], [0.0, 5.772, 3.02], [-3.038, 5.772, 3.02], [3.038, 5.772, 3.02], [0.0, 11.58, 3.02], [1.519, 5.814, 4.054], [-1.519, 5.814, 4.054], [4.557, 5.814, 4.054], [-4.557, 5.814, 4.054], [0.0, 2.826, 4.864], [3.038, 8.634, 4.864], [-3.038, 8.634, 4.864], [0.0, 8.634, 4.864], [1.519, 1.616, 4.931], [-1.519, 1.616, 4.931], [-1.519, 7.424, 4.931], [1.519, 7.424, 4.931], [1.519, 4.222, 5.038], [-1.519, 4.222, 5.038], [-1.519, 10.03, 5.039], [1.519, 10.03, 5.039], [0.001, 8.845, 6.865], [-0.001, 3.034, 6.865], [3.038, 3.038, 6.865], [-3.038, 3.035, 6.865], [0.001, 11.428, 6.952], [3.038, 5.619, 6.952], [-3.038, 5.624, 6.953], [-0.001, 5.622, 6.952], [-1.52, 4.423, 7.065], [1.518, 4.422, 7.065], [-4.556, 4.423, 7.066], [4.558, 4.422, 7.066], [3.039, 7.237, 7.794], [0.001, 1.43, 7.796], [-0.001, 7.239, 7.794], [-3.038, 7.24, 7.796], [1.519, 7.273, 8.811], [4.557, 7.273, 8.812], [-1.519, 7.274, 8.813], [-4.558, 7.274, 8.815], [-1.52, 4.322, 9.022], [1.52, 4.322, 9.022], [1.518, 10.131, 9.023], [-1.519, 10.131, 9.023], [-0.0, 4.336, 10.086], [-3.039, 4.336, 10.088], [-0.0, 10.144, 10.089], [3.038, 4.335, 10.088], [1.519, 7.247, 10.706], [4.557, 7.247, 10.709], [-1.52, 7.246, 10.709], [-4.558, 7.246, 10.712], [0.001, 5.989, 10.948], [3.038, 5.989, 10.95], [-0.0, 0.18, 10.955], [-3.037, 5.988, 10.954], [3.038, 8.5, 10.971], [-0.001, 2.692, 10.972], [-0.001, 8.499, 10.972], [-3.039, 8.5, 10.974], [-1.176, 6.419, 15.158], [1.256, 1.772, 15.156], [0.04, 9.904, 15.161], [2.47, 5.257, 15.161], [-2.389, 2.934, 15.16], [-2.998, 7.0, 16.421], [0.647, 5.838, 16.422], [-0.567, 2.353, 16.422], [4.293, 4.676, 16.422], [1.863, 9.323, 16.422], [-0.568, 8.162, 16.47], [-5.429, 5.838, 16.47], [-1.783, 4.676, 16.47], [1.863, 3.514, 16.47], [3.078, 7.0, 16.471], [-2.391, 8.741, 17.876], [-3.606, 5.257, 17.876], [0.04, 4.095, 17.876], [1.255, 7.58, 17.876], [4.901, 6.419, 17.876], [-0.568, 8.161, 19.284], [-1.783, 4.676, 19.284], [3.078, 6.999, 19.284], [1.863, 3.514, 19.284], [-5.429, 5.838, 19.284], [-0.568, 2.353, 19.286], [4.294, 4.676, 19.285], [-2.998, 6.999, 19.285], [1.863, 9.322, 19.286], [0.648, 5.837, 19.285], [1.255, 1.772, 20.696], [0.04, 9.903, 20.696], [-1.175, 6.418, 20.696], [-2.391, 2.934, 20.696], [2.471, 5.256, 20.696], [-2.998, 6.999, 22.107], [1.863, 9.322, 22.107], [0.648, 5.837, 22.106], [-0.567, 2.353, 22.107], [4.294, 4.675, 22.106], [3.078, 6.999, 22.108], [1.863, 3.514, 22.108], [-5.429, 5.837, 22.108], [-0.567, 8.161, 22.108], [-1.783, 4.676, 22.109]]}}, {"contact_face": "(311)", "contact_strains_percent": [-0.6, -5.9], "area_angstrom2": 70.6, "formula": "Ga64O96P24Rh41", "electron_barrier_eV": 1.01, "hole_barrier_eV": 3.18, "interface_energy_J_per_m2": 2.09, "rough_electron_barriers_at_the_semiconductors_upper_and_lower_faces_from_the_field_in_its_middle_eV": [0.93, 1.08], "k_mesh": [4, 4, 1], "largest_force_eV_per_angstrom": 0.104, "relaxation_settled": true, "thickest_mixed_layer_angstrom": 0.0, "contact_atoms": 65, "contact_atoms_over_3.6_angstrom_from_the_semiconductors": 54, "structure_from_the_learned_potential": {"lattice_angstrom": [[6.077, 5.808, 0.0], [-6.077, 5.808, 0.0], [4.746, -1.887, 38.483]], "species": ["Rh", "Rh", "Rh", "Rh", "Rh", "Rh", "P", "P", "P", "Rh", "Rh", "Rh", "Rh", "Rh", "P", "P", "P", "O", "O", "O", "O", "O", "O", "O", "O", "Ga", "Ga", "Ga", "Ga", "Ga", "Ga", "Ga", "Ga", "O", "O", "O", "O", "O", "O", "O", "O", "Ga", "Ga", "Ga", "Ga", "Ga", "Ga", "Ga", "Ga", "O", "O", "O", "O", "O", "O", "O", "O", "O", "O", "O", "O", "O", "O", "O", "O", "Ga", "Ga", "Ga", "Ga", "Ga", "Ga", "Ga", "Ga", "O", "O", "O", "O", "O", "O", "O", "O", "Ga", "Ga", "Ga", "Ga", "Ga", "Ga", "Ga", "Ga", "O", "O", "O", "O", "O", "O", "O", "O", "O", "O", "O", "O", "O", "O", "O", "O", "Ga", "Ga", "Ga", "Ga", "Ga", "Ga", "Ga", "Ga", "O", "O", "O", "O", "O", "O", "O", "O", "Ga", "Ga", "Ga", "Ga", "Ga", "Ga", "Ga", "Ga", "O", "O", "O", "O", "O", "O", "O", "O", "O", "O", "O", "O", "O", "O", "O", "O", "Ga", "Ga", "Ga", "Ga", "Ga", "Ga", "Ga", "Ga", "O", "O", "O", "O", "O", "O", "O", "O", "Ga", "Ga", "Ga", "Ga", "Ga", "Ga", "Ga", "Ga", "O", "O", "O", "O", "O", "O", "O", "O", "P", "P", "P", "Rh", "Rh", "Rh", "Rh", "Rh", "Rh", "P", "P", "P", "Rh", "Rh", "Rh", "Rh", "Rh", "Rh", "P", "P", "P", "Rh", "Rh", "Rh", "Rh", "Rh", "Rh", "P", "P", "P", "Rh", "Rh", "Rh", "Rh", "Rh", "Rh", "P", "P", "P", "Rh", "Rh", "Rh", "Rh", "Rh", "Rh", "P", "P", "P"], "cartesian_positions_angstrom": [[2.792, 3.365, -16.292], [2.775, 7.18, -16.24], [-3.331, 5.263, -16.133], [-1.575, 7.224, -15.406], [4.486, 5.267, -15.349], [-1.581, 3.299, -15.363], [-3.781, 7.291, -15.041], [2.285, 9.066, -14.988], [2.272, 5.285, -14.942], [0.05, 5.254, -14.532], [0.132, 1.34, -14.543], [0.108, 9.194, -14.512], [1.911, 3.363, -13.703], [1.875, 7.191, -13.634], [-0.367, 7.216, -13.499], [-0.362, 11.088, -13.441], [-0.337, 3.277, -13.439], [1.566, 7.462, -11.134], [1.538, 1.675, -11.004], [-1.561, 1.674, -10.979], [1.563, 4.211, -11.064], [-1.515, 7.497, -10.946], [-1.528, 10.017, -10.956], [-1.565, 4.226, -10.907], [1.516, 9.997, -10.947], [-0.024, 2.927, -10.812], [-0.008, 8.78, -10.721], [3.041, 2.93, -10.703], [-3.033, 2.96, -10.696], [1.538, 5.845, -10.13], [-4.557, 5.856, -10.078], [4.553, 5.858, -10.061], [-1.52, 5.86, -10.029], [0.042, 5.878, -9.057], [0.002, 0.057, -9.032], [3.02, 5.863, -9.038], [-3.053, 5.885, -9.013], [0.009, 2.92, -8.889], [3.035, 2.925, -8.826], [0.011, 8.703, -8.837], [-3.055, 2.888, -8.822], [-1.503, 2.94, -7.832], [1.503, 2.944, -7.812], [-1.515, 8.754, -7.801], [1.515, 8.754, -7.777], [0.009, 5.764, -7.061], [6.076, 5.772, -7.055], [3.034, 5.761, -7.06], [-3.039, 5.763, -7.052], [-1.51, 4.567, -7.01], [1.516, 4.558, -6.969], [4.56, 4.569, -6.982], [-4.561, 4.567, -6.961], [4.562, 7.155, -6.89], [-4.564, 7.157, -6.878], [-1.512, 7.15, -6.885], [1.518, 7.147, -6.869], [-3.034, 5.963, -5.061], [-0.002, 0.158, -5.054], [-0.004, 5.963, -5.057], [3.043, 5.964, -5.06], [-3.038, 8.578, -4.931], [0.0, 2.77, -4.931], [0.0, 8.578, -4.931], [3.038, 8.578, -4.931], [-1.519, 7.369, -4.864], [1.519, 1.561, -4.864], [1.519, 7.369, -4.864], [-1.519, 1.561, -4.864], [-3.038, 4.38, -4.054], [0.0, 10.188, -4.054], [0.0, 4.38, -4.054], [3.038, 4.38, -4.054], [-1.519, 4.423, -3.02], [-4.557, 4.423, -3.02], [1.519, 4.423, -3.02], [4.557, 4.423, -3.02], [-1.519, 7.234, -2.931], [-4.557, 7.234, -2.931], [1.519, 7.234, -2.931], [4.557, 7.234, -2.931], [0.0, 7.276, -1.897], [-3.038, 7.276, -1.897], [3.038, 7.276, -1.897], [0.0, 1.469, -1.897], [-1.519, 4.288, -1.087], [1.519, 10.096, -1.087], [1.519, 4.288, -1.087], [-1.519, 10.096, -1.087], [0.0, 3.079, -1.02], [-3.038, 3.079, -1.02], [3.038, 3.079, -1.02], [0.0, 8.886, -1.02], [0.0, 5.69, -0.913], [-3.038, 5.69, -0.913], [3.038, 5.69, -0.913], [0.0, 11.498, -0.913], [-1.519, 4.504, 0.913], [-4.557, 4.504, 0.913], [1.519, 4.504, 0.913], [4.557, 4.504, 0.913], [-1.519, 7.116, 1.02], [-4.557, 7.116, 1.02], [1.519, 7.116, 1.02], [4.557, 7.116, 1.02], [0.0, 5.907, 1.087], [-3.038, 5.907, 1.087], [3.038, 5.907, 1.087], [0.0, 0.099, 1.087], [-1.519, 2.918, 1.897], [1.519, 8.726, 1.897], [1.519, 2.918, 1.897], [-1.519, 8.726, 1.897], [0.0, 2.961, 2.931], [-3.038, 2.961, 2.931], [3.038, 2.961, 2.931], [0.0, 8.769, 2.931], [0.0, 5.772, 3.02], [-3.038, 5.772, 3.02], [3.038, 5.772, 3.02], [0.0, 11.58, 3.02], [1.519, 5.814, 4.054], [-1.519, 5.814, 4.054], [4.557, 5.814, 4.054], [-4.557, 5.814, 4.054], [0.0, 2.826, 4.864], [3.038, 8.634, 4.864], [-3.038, 8.634, 4.864], [0.0, 8.634, 4.864], [1.519, 1.616, 4.931], [-1.519, 1.616, 4.931], [-1.519, 7.424, 4.931], [1.519, 7.424, 4.931], [1.514, 4.231, 5.064], [-1.514, 4.232, 5.06], [-1.514, 10.037, 5.058], [1.514, 10.04, 5.064], [-3.036, 3.046, 6.872], [-0.007, 3.043, 6.893], [3.046, 3.041, 6.882], [-0.003, 8.846, 6.9], [3.04, 5.629, 6.956], [-0.008, 11.434, 7.002], [-3.032, 5.637, 6.976], [-0.004, 5.63, 7.017], [-4.554, 4.438, 7.052], [1.521, 4.432, 7.054], [4.552, 4.424, 7.054], [-1.524, 4.433, 7.055], [3.041, 7.248, 7.775], [-0.009, 1.445, 7.816], [-3.017, 7.253, 7.814], [-0.008, 7.255, 7.843], [1.546, 7.281, 8.84], [-4.551, 7.284, 8.826], [4.533, 7.279, 8.856], [-1.524, 7.285, 8.894], [1.539, 10.131, 9.023], [1.542, 4.324, 9.026], [-1.545, 10.15, 9.045], [-1.543, 4.306, 9.044], [0.004, 10.154, 10.037], [0.005, 4.342, 10.037], [-3.047, 4.351, 10.102], [3.03, 4.335, 10.108], [1.503, 7.256, 10.716], [-4.554, 7.255, 10.703], [4.57, 7.254, 10.737], [-1.495, 7.255, 10.819], [0.009, 0.188, 10.923], [0.047, 5.97, 10.929], [0.006, 2.702, 10.948], [0.047, 8.536, 10.952], [-3.065, 5.982, 11.016], [3.014, 5.971, 11.082], [-3.068, 8.521, 11.043], [3.012, 8.534, 11.102], [-1.12, 7.255, 13.416], [4.995, 5.281, 13.438], [-1.082, 3.416, 13.443], [2.75, 9.174, 13.605], [2.75, 5.322, 13.609], [-3.369, 7.252, 13.669], [4.562, 7.251, 14.477], [-1.545, 9.179, 14.537], [-1.544, 5.326, 14.532], [2.338, 7.25, 14.878], [-3.757, 5.304, 14.913], [2.318, 3.388, 14.919], [0.134, 7.25, 15.342], [0.124, 11.121, 15.364], [0.122, 3.381, 15.37], [1.844, 9.184, 16.196], [1.846, 5.318, 16.199], [-4.246, 7.25, 16.243], [-0.375, 9.182, 16.669], [-0.372, 5.322, 16.671], [-0.377, 1.445, 16.671], [-2.603, 5.315, 17.099], [3.48, 7.253, 17.065], [3.471, 3.38, 17.104], [-0.865, 3.379, 17.948], [5.211, 5.318, 17.938], [-0.867, 7.251, 17.938], [-3.086, 7.249, 18.382], [-3.083, 3.38, 18.354], [2.996, 5.322, 18.362], [0.776, 9.19, 18.783], [0.784, 5.315, 18.784], [0.776, 1.443, 18.808], [2.513, 7.26, 19.639], [2.503, 3.38, 19.683], [-3.572, 5.307, 19.67], [0.285, 11.118, 20.083], [0.289, 7.262, 20.065], [0.294, 3.377, 20.099], [-1.931, 7.246, 20.521], [-1.925, 3.381, 20.526], [4.145, 5.32, 20.51], [-0.177, 5.316, 21.342], [-0.182, 1.441, 21.369], [-0.212, 9.19, 21.362], [3.63, 3.368, 21.809], [-2.406, 5.306, 21.795], [3.676, 7.267, 21.779]]}, "structure_relaxed_in_r2scan": {"lattice_angstrom": [[6.077, 5.808, 0.0], [-6.077, 5.808, 0.0], [4.742, -1.84, 38.736]], "species": ["Rh", "Rh", "Rh", "Rh", "Rh", "Rh", "P", "P", "P", "Rh", "Rh", "Rh", "Rh", "Rh", "P", "P", "P", "O", "O", "O", "O", "O", "O", "O", "O", "Ga", "Ga", "Ga", "Ga", "Ga", "Ga", "Ga", "Ga", "O", "O", "O", "O", "O", "O", "O", "O", "Ga", "Ga", "Ga", "Ga", "Ga", "Ga", "Ga", "Ga", "O", "O", "O", "O", "O", "O", "O", "O", "O", "O", "O", "O", "O", "O", "O", "O", "Ga", "Ga", "Ga", "Ga", "Ga", "Ga", "Ga", "Ga", "O", "O", "O", "O", "O", "O", "O", "O", "Ga", "Ga", "Ga", "Ga", "Ga", "Ga", "Ga", "Ga", "O", "O", "O", "O", "O", "O", "O", "O", "O", "O", "O", "O", "O", "O", "O", "O", "Ga", "Ga", "Ga", "Ga", "Ga", "Ga", "Ga", "Ga", "O", "O", "O", "O", "O", "O", "O", "O", "Ga", "Ga", "Ga", "Ga", "Ga", "Ga", "Ga", "Ga", "O", "O", "O", "O", "O", "O", "O", "O", "O", "O", "O", "O", "O", "O", "O", "O", "Ga", "Ga", "Ga", "Ga", "Ga", "Ga", "Ga", "Ga", "O", "O", "O", "O", "O", "O", "O", "O", "Ga", "Ga", "Ga", "Ga", "Ga", "Ga", "Ga", "Ga", "O", "O", "O", "O", "O", "O", "O", "O", "P", "P", "P", "Rh", "Rh", "Rh", "Rh", "Rh", "Rh", "P", "P", "P", "Rh", "Rh", "Rh", "Rh", "Rh", "Rh", "P", "P", "P", "Rh", "Rh", "Rh", "Rh", "Rh", "Rh", "P", "P", "P", "Rh", "Rh", "Rh", "Rh", "Rh", "Rh", "P", "P", "P", "Rh", "Rh", "Rh", "Rh", "Rh", "Rh", "P", "P", "P"], "cartesian_positions_angstrom": [[2.856, 3.306, -16.409], [2.843, 7.138, -16.396], [-3.272, 5.214, -16.196], [-1.518, 7.188, -15.469], [4.523, 5.226, -15.43], [-1.523, 3.24, -15.429], [-3.714, 7.217, -15.141], [2.35, 9.023, -15.122], [2.294, 5.231, -15.112], [0.105, 5.211, -14.582], [0.21, 1.283, -14.615], [0.192, 9.158, -14.604], [1.965, 3.29, -13.874], [1.942, 7.155, -13.847], [-0.277, 7.178, -13.561], [-0.279, 11.039, -13.569], [-0.252, 3.233, -13.504], [1.538, 7.486, -11.0], [1.537, 1.684, -10.959], [-1.565, 1.682, -10.951], [1.552, 4.219, -10.962], [-1.524, 7.504, -10.918], [-1.524, 10.017, -10.926], [-1.568, 4.223, -10.898], [1.512, 10.009, -10.917], [-0.019, 2.944, -10.823], [-0.003, 8.766, -10.709], [3.035, 2.943, -10.696], [-3.045, 2.958, -10.684], [1.526, 5.854, -10.075], [-4.561, 5.862, -10.066], [4.548, 5.862, -10.058], [-1.529, 5.86, -10.04], [0.01, 5.878, -9.013], [-0.005, 0.059, -9.008], [3.031, 5.869, -8.998], [-3.052, 5.878, -8.991], [-0.001, 2.922, -8.875], [3.037, 2.926, -8.803], [0.003, 8.721, -8.808], [-3.052, 2.909, -8.794], [-1.503, 2.947, -7.825], [1.498, 2.948, -7.82], [-1.52, 8.758, -7.79], [1.513, 8.759, -7.774], [0.001, 5.761, -7.056], [6.073, 5.772, -7.054], [3.034, 5.758, -7.054], [-3.042, 5.761, -7.051], [-1.516, 4.561, -6.964], [1.512, 4.557, -6.951], [4.558, 4.566, -6.943], [-4.564, 4.568, -6.932], [4.562, 7.158, -6.866], [-4.567, 7.159, -6.863], [-1.518, 7.151, -6.86], [1.515, 7.149, -6.853], [-3.038, 5.971, -5.036], [-0.002, 0.166, -5.03], [-0.003, 5.97, -5.033], [3.039, 5.971, -5.036], [-3.038, 8.578, -4.931], [0.0, 2.77, -4.931], [0.0, 8.578, -4.931], [3.038, 8.578, -4.931], [-1.519, 7.369, -4.864], [1.519, 1.561, -4.864], [1.519, 7.369, -4.864], [-1.519, 1.561, -4.864], [-3.038, 4.38, -4.054], [0.0, 10.188, -4.054], [0.0, 4.38, -4.054], [3.038, 4.38, -4.054], [-1.519, 4.423, -3.02], [-4.557, 4.423, -3.02], [1.519, 4.423, -3.02], [4.557, 4.423, -3.02], [-1.519, 7.234, -2.931], [-4.557, 7.234, -2.931], [1.519, 7.234, -2.931], [4.557, 7.234, -2.931], [0.0, 7.276, -1.897], [-3.038, 7.276, -1.897], [3.038, 7.276, -1.897], [0.0, 1.469, -1.897], [-1.519, 4.288, -1.087], [1.519, 10.096, -1.087], [1.519, 4.288, -1.087], [-1.519, 10.096, -1.087], [0.0, 3.079, -1.02], [-3.038, 3.079, -1.02], [3.038, 3.079, -1.02], [0.0, 8.886, -1.02], [0.0, 5.69, -0.913], [-3.038, 5.69, -0.913], [3.038, 5.69, -0.913], [0.0, 11.498, -0.913], [-1.519, 4.504, 0.913], [-4.557, 4.504, 0.913], [1.519, 4.504, 0.913], [4.557, 4.504, 0.913], [-1.519, 7.116, 1.02], [-4.557, 7.116, 1.02], [1.519, 7.116, 1.02], [4.557, 7.116, 1.02], [0.0, 5.907, 1.087], [-3.038, 5.907, 1.087], [3.038, 5.907, 1.087], [0.0, 0.099, 1.087], [-1.519, 2.918, 1.897], [1.519, 8.726, 1.897], [1.519, 2.918, 1.897], [-1.519, 8.726, 1.897], [0.0, 2.961, 2.931], [-3.038, 2.961, 2.931], [3.038, 2.961, 2.931], [0.0, 8.769, 2.931], [0.0, 5.772, 3.02], [-3.038, 5.772, 3.02], [3.038, 5.772, 3.02], [0.0, 11.58, 3.02], [1.519, 5.814, 4.054], [-1.519, 5.814, 4.054], [4.557, 5.814, 4.054], [-4.557, 5.814, 4.054], [0.0, 2.826, 4.864], [3.038, 8.634, 4.864], [-3.038, 8.634, 4.864], [0.0, 8.634, 4.864], [1.519, 1.616, 4.931], [-1.519, 1.616, 4.931], [-1.519, 7.424, 4.931], [1.519, 7.424, 4.931], [1.518, 4.223, 5.035], [-1.515, 4.224, 5.032], [-1.515, 10.029, 5.029], [1.519, 10.033, 5.036], [-3.032, 3.049, 6.849], [-0.001, 3.045, 6.859], [3.049, 3.038, 6.861], [-0.004, 8.847, 6.867], [3.046, 5.629, 6.922], [-0.001, 11.439, 6.943], [-3.027, 5.642, 6.946], [-0.002, 5.638, 6.959], [-4.551, 4.441, 7.045], [1.523, 4.436, 7.045], [4.56, 4.425, 7.048], [-1.517, 4.437, 7.05], [3.045, 7.244, 7.762], [0.001, 1.439, 7.79], [-3.012, 7.249, 7.818], [-0.015, 7.25, 7.824], [1.538, 7.279, 8.789], [-4.553, 7.28, 8.798], [4.549, 7.277, 8.806], [-1.516, 7.28, 8.878], [1.533, 10.138, 8.984], [1.535, 4.327, 8.985], [-1.522, 10.146, 9.004], [-1.521, 4.321, 9.004], [0.012, 10.151, 10.036], [0.013, 4.344, 10.035], [-3.039, 4.348, 10.059], [3.038, 4.336, 10.062], [1.522, 7.254, 10.676], [-4.551, 7.254, 10.689], [4.564, 7.254, 10.705], [-1.495, 7.253, 10.83], [0.008, 0.19, 10.891], [0.056, 5.977, 10.902], [0.008, 2.699, 10.912], [0.057, 8.528, 10.922], [-3.064, 5.982, 10.943], [3.029, 5.986, 10.959], [-3.065, 8.522, 10.968], [3.028, 8.517, 10.977], [-1.237, 7.257, 13.45], [4.869, 5.289, 13.485], [-1.206, 3.406, 13.474], [2.643, 9.184, 13.792], [2.644, 5.319, 13.796], [-3.464, 7.257, 13.811], [4.484, 7.256, 14.512], [-1.62, 9.183, 14.573], [-1.618, 5.32, 14.552], [2.297, 7.252, 15.045], [-3.8, 5.307, 15.06], [2.279, 3.394, 15.074], [0.09, 7.249, 15.34], [0.078, 11.124, 15.377], [0.078, 3.387, 15.373], [1.752, 9.187, 16.331], [1.759, 5.317, 16.333], [-4.322, 7.257, 16.333], [-0.449, 9.178, 16.738], [-0.444, 5.326, 16.729], [-0.443, 1.449, 16.729], [-2.649, 5.322, 17.18], [3.438, 7.252, 17.163], [3.42, 3.379, 17.214], [-0.886, 3.387, 18.01], [5.193, 5.316, 18.008], [-0.883, 7.249, 18.009], [-3.097, 7.256, 18.506], [-3.103, 3.382, 18.472], [2.986, 5.313, 18.504], [0.756, 9.188, 18.912], [0.77, 5.319, 18.91], [0.762, 1.445, 18.906], [2.525, 7.261, 19.76], [2.494, 3.378, 19.841], [-3.564, 5.312, 19.771], [0.298, 11.119, 20.191], [0.308, 7.259, 20.195], [0.285, 3.382, 20.177], [-1.905, 7.239, 20.657], [-1.915, 3.387, 20.659], [4.17, 5.326, 20.654], [-0.137, 5.298, 21.498], [-0.141, 1.465, 21.496], [-0.194, 9.187, 21.513], [3.67, 3.366, 21.972], [-2.352, 5.315, 21.933], [3.73, 7.266, 21.925]]}}], "notes_on_the_results": {"notes": ["the search could add or remove atoms at the chemical potentials given, as if from a reservoir, and the interface energy includes what that gained; had the two crystals been their only source, with pure elements left over, the same cells would give 2.49 J/m², or less if those elements reacted in turn", "the valence edge is the highest level on the k-mesh, without spin–orbit coupling, so the gap and the hole barrier may be a little over this method's converged values"]}, "run_times": ["structure search with the learned potential PET-MAD, 3 runs (220 to 225 atoms): 829 to 1,058 s each on 16 vCPUs (AMD EPYC, Intel Xeon).", "r²SCAN relaxation, 3 runs (220 to 225 atoms): 259 to 778 s each on 16 vCPUs (AMD EPYC, Intel Xeon).", "r²SCAN single point (220 atoms): 1,551 s on 16 vCPUs (Intel Xeon).", "r²SCAN single point, 2 runs (225 atoms): 253 to 310 s each on 60 vCPUs (Intel Xeon)."]}